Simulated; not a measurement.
{"formula": "NaNi(SO4)2", "space_group": "P-3", "property": "relaxed structure and formation energy", "method": {"name": "r²SCAN+U (U = 2.4 eV on Ni)", "program": "dft", "known_error": "On oxides and halides with a U in our tests, it missed measured formation enthalpies by 0.03 eV per atom and volumes by 1% on average. Its competing phases and elements may have used any of our builds. Put on one zero, their energies agreed within 0.13 meV per atom in nine of ten, but about one magnetic run in fifty ended in another state."}, "notes": ["A learned potential took the relaxation's first steps, and DFT finished it. No distortion of lower symmetry was looked for, except any that an order of spins or orbitals brings, so the crystal may be unstable against one.", "The hull is built from a list of measured and predicted phases of these elements, in the same method. Most of those were relaxed by a learned potential and then loosely by DFT, which in a few left the potential's cell as it was.", "The energies of the metals with a U, and of O₂, F₂ and Cl₂, each have a shift that is fitted to measured formation enthalpies.", "A label such as O1 counts that element's sites, in the structure's order.", "The formation energy is relative to bcc Na, Ni's fitted energy, orthorhombic S₈ and O₂'s fitted energy.", "Our list of phases has no other structure of this formula, so none was compared.", "Its gap is called direct or indirect in the zone of the magnetic cell, which is twice as large as the crystal's primitive cell and folds its bands.", "In our tests on oxides, the gap in r²SCAN with a U missed measured ones by 0.5 eV on average, and was about as often too wide as too narrow.", "r²SCAN+U can choose the wrong magnetic order, or give one to a crystal that really has none."], "caution": "Some of these results are doubtful; see the notes after them.", "values": {"formation_energy_eV_per_atom": -1.518, "energy_above_hull_meV_per_atom": 86, "band_gap_eV": 0.22, "gap_is_direct": false, "least_direct_gap_eV": 0.3, "density_g_per_cm3": 3.22, "volume_Å3_per_atom": 11.76, "magnetic_order": "antiferromagnetic", "kind_of_order_is_decided_in_this_method": true, "net_moment_μB_per_formula_unit": 0.0, "dimensions_of_bonding": 3, "is_polar": false, "nearest_neighbours_Å": {"S–O": 1.45, "Ni–O": 1.98, "Na–O": 2.77}, "neighbours": {"Na": "12 O (6 at 2.77 and 6 at 2.91 Å) [distorted NaO₁₂ cuboctahedron]", "Ni": "6 O at 1.98 Å [NiO₆ octahedron, angles 86 to 94°]", "S": "4 O (1 at 1.45 and 3 at 1.49 Å)", "O1": "1 S at 1.45 Å and 3 Na at 2.77 Å", "O2": "1 S at 1.49 Å, 1 Ni at 1.98 Å (S–O–Ni 135°) and 1 Na at 2.91 Å"}, "shortest_distances_of_other_pairs_Å": {"Na–Ni": 3.67}, "lowest_mixture_of_other_formulas": [{"formula": "NiSO4", "space_group": "Cmcm", "share_of_atoms": 0.5, "formation_energy_eV_per_atom": -1.521, "structure_is_from": "the Materials Project"}, {"formula": "Na2S2O7", "space_group": "P-1", "share_of_atoms": 0.458, "formation_energy_eV_per_atom": -1.842, "structure_is_from": "the Materials Project"}, {"formula": "O2", "share_of_atoms": 0.042}], "energy_above_that_mixture_meV_per_atom": 86}, "structure": {"cell": {"a": 4.712, "c": 7.34}, "sites": [["Na", "1a", 0, 0, 0], ["Ni", "1b", 0, 0, 0.5], ["S", "2d", "1/3", "2/3", 0.2689], ["O", "2d", "1/3", "2/3", 0.0707], ["O", "6g", 0.0507, 0.3541, 0.3338]], "relaxed_in": "r²SCAN+U (U = 2.4 eV on Ni)", "before_relaxation": {"source": "a calculated one from the Alexandria database", "space_group": "P-3", "cell": {"a": 4.929, "c": 7.26}, "sites": [["Na", "1a", 0, 0, 0], ["Ni", "1b", 0, 0, 0.5], ["S", "2d", "1/3", "2/3", 0.2617], ["O", "2d", "1/3", "2/3", 0.0573], ["O", "6g", 0.0769, 0.3562, 0.3241]]}}, "notes_on_the_results": {"notes": ["Through its 12 O, Na shares faces with 2 Ni, and edges with 6 Na and 6 S. Through its 6 O, Ni shares faces with 2 Na, and corners with 6 S. Through its 4 O, S shares edges with 3 Na, and corners with 3 Ni.", "The starting structure's symmetry leaves electrons in a partly filled degenerate level, so strains that split it were tried too, and led to this state.", "A distortion to a lower symmetry strains the crystal by up to 2.1% and shifts atoms by up to 0.07 Å, which is averaged out in the structure that is given. Before that averaging, Ni has 6 O (2 at 1.93, 2 at 1.94 and 2 at 2.08 Å).", "Occupations of the d shells' natural orbitals, out of 1 for each spin, with U = 2.4 eV on Ni: Ni, majority 1.00 × 3, 0.99, 0.79 and minority 1.00 × 2, 0.99, 0.20, 0.15.", "The electrons with a U may settle in several states, and this is the lowest that a search found in this cell."]}, "run_times": {"relaxation_and_ground_state": ["The learned potential PET-OMat, first guess at the structure, which DFT may not use (12 atoms): 7 s on 4 vCPUs (AMD EPYC).", "r²SCAN+U single point, 9 runs (12 atoms): from 7 s (72 k-points, spin-polarised) to 23 s (192 k-points, spin-polarised, light settings) on 4 vCPUs (Intel Xeon), summing to 2.4 min.", "r²SCAN+U single point, 37 runs (spin-polarised): from 4 s (24 atoms, 96 k-points, light settings) to 34 s (48 atoms, 48 k-points, light settings) on 16 vCPUs, summing to 8.2 min.", "r²SCAN+U search for the lowest filling of the orbitals, 3 runs (spin-polarised, light settings): from 15 s to 28 s (both of those: 12 atoms, 18 k-points) on 4 vCPUs (Intel Xeon), summing to 62 s.", "r²SCAN+U relaxation, 7 runs (spin-polarised): from 11 s (12 atoms, 320 k-points, 2 steps) to 3.5 min (24 atoms, 160 k-points, 15 steps) on 16 vCPUs, summing to 6.7 min.", "r²SCAN+U single point with band energies, 2 runs (24 atoms, 160 k-points, spin-polarised): 49 s (bands at 250 k-points) and 49 s (bands at 52 k-points) on 16 vCPUs (Intel Xeon).", "Together these used 4.6 vCPU-hours."]}}